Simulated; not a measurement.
{"formula": "KIBrF", "space_group": "R3m", "property": "relaxed structure and formation energy", "method": {"name": "r²SCAN+rVV10", "program": "dft"}, "notes": ["A learned potential took the relaxation's first steps, and DFT finished it. No distortion of lower symmetry was looked for, except any that an order of spins or orbitals brings, so the crystal may be unstable against one.", "The values with spin–orbit coupling rest on a further run, with no atom moved. All the others leave it out.", "The hull is built from a list of measured and predicted phases of these elements, in the same method. Most of those were relaxed by a learned potential and then loosely by DFT, which in a few left the potential's cell as it was.", "The formation energy is relative to bcc K, solid I₂, solid Br₂ and F₂ molecules.", "Our list of phases has no other structure of this formula, so none was compared.", "The gap of a halide in r²SCAN+rVV10 is typically 25 to 35% too narrow, by our tests.", "With spin–orbit coupling a gap in r²SCAN+rVV10 is usually too narrow, so it needn't be nearer the real one than the gap without."], "structure": {"cell": {"a": 4.471, "c": 22.267}, "sites": [["K", "3a", 0, 0, 0], ["I", "3a", 0, 0, 0.4565], ["Br", "3a", 0, 0, 0.5739], ["F", "3a", 0, 0, 0.3566]], "relaxed_in": "r²SCAN+rVV10", "before_relaxation": {"source": "a calculated one from the Open Quantum Materials Database", "space_group": "R3m", "cell": {"a": 4.414, "c": 22.531}, "sites": [["K", "3a", 0, 0, 0], ["I", "3a", 0, 0, 0.4586], ["Br", "3a", 0, 0, 0.574], ["F", "3a", 0, 0, 0.3586]]}}, "values": {"formation_energy_eV_per_atom": -1.487, "energy_above_hull_meV_per_atom": 59, "cohesive_energy_eV_per_atom": 2.67, "band_gap_eV": 1.77, "gap_is_direct": false, "least_direct_gap_eV": 1.84, "density_g_per_cm3": 3.42, "volume_Å3_per_atom": 32.13, "magnetic_order": "none", "formation_energy_with_spin_orbit_eV_per_atom": -1.489, "band_gap_with_spin_orbit_eV": 1.51, "least_direct_gap_with_spin_orbit_eV": 1.57, "dimensions_of_bonding": 3, "is_polar": true, "nearest_neighbours_Å": {"I–F": 2.22, "I–Br": 2.61, "K–F": 2.63}, "neighbours": {"K": "3 F at 2.63 Å and 3 Br at 3.31 Å", "I": "1 F at 2.22 Å and 1 Br at 2.61 Å (F–I–Br 180°)", "Br": "1 I at 2.61 Å and 3 K at 3.31 Å", "F": "1 I at 2.22 Å and 3 K at 2.63 Å"}, "lowest_mixture_of_other_formulas": [{"formula": "KIBr2", "space_group": "P2_1/c", "share_of_atoms": 0.469, "formation_energy_eV_per_atom": -1.054, "structure_is_by_analogy": true}, {"formula": "K2IF7", "space_group": "C2/c", "share_of_atoms": 0.234, "formation_energy_eV_per_atom": -2.298, "structure_is_from": "Alexandria"}, {"formula": "KF", "space_group": "Fm-3m", "share_of_atoms": 0.172, "formation_energy_eV_per_atom": -2.967, "structure_is_from": "the Materials Project"}, {"formula": "I7Br", "space_group": "Cm", "share_of_atoms": 0.125, "formation_energy_eV_per_atom": -0.033, "structure_is_from": "our own calculations"}], "energy_above_that_mixture_meV_per_atom": 59}, "notes_on_the_results": {"notes": ["No moments survive from a start with parallel spins.", "The band gap is indirect, from Γ to the zone-boundary point k = (0, 0, 1.5). The least direct gap lies at the zone-boundary point k = (0, 0, 1.5). Here k is in the reciprocal axes of the conventional cell."], "on_the_method": {"known_error": "On compounds with a large volume per atom in our tests, it missed measured formation enthalpies by 0.06 eV per atom and volumes by 1.7% on average. Its competing phases and elements may have used any of our builds. Put on one zero, their energies agreed within 0.13 meV per atom in nine of ten, but about one magnetic run in fifty ended in another state."}}, "run_times": {"relaxation_and_ground_state": ["The learned potential PET-MAD, first guess at the structure, which DFT may not use (4 atoms): 16 s on 4 vCPUs (Intel Xeon).", "r²SCAN+rVV10 single point, 3 runs (4 atoms): from 8 s (338 k-points) to 14 s (64 k-points, spin-polarised) on 4 vCPUs (Intel Xeon), summing to 30 s.", "r²SCAN+rVV10 relaxation (4 atoms, 64 k-points, 7 steps): 8 s on 4 vCPUs (Intel Xeon).", "r²SCAN+rVV10 single point with band energies, 3 runs (4 atoms, 75 k-points): from 6 s (bands at 14 k-points) to 15 s (bands at 68 k-points) on 4 vCPUs (Intel Xeon), summing to 27 s.", "r²SCAN+rVV10+SOC single point with band energies (4 atoms, 49 k-points, bands at 10 k-points): 6 s on 4 vCPUs (AMD EPYC).", "r²SCAN+rVV10+SOC single point with band energies (4 atoms, 49 k-points, with a search for the band edges over many further k-points): 7 s on 16 vCPUs (Intel Xeon).", "Together these used 7.7 vCPU-minutes."]}}